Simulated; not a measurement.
{"formula": "NiFe5O8", "space_group": "R-3m", "property": "surface energy and work function", "of": {"face": "(0 0 0 1)", "terminations": ["Ni, with Fe at 0.61 Å beneath it as cut", "Fe, with 4 O at 0.64 Å beneath it as cut"]}, "method": {"name": "r²SCAN on a slab", "program": "dft", "known_error": "In our r²SCAN tests on four faces of Fe and Ni, work functions were 0.25 to 1.0 eV too low, and Fe's mean surface energy matched measurement; other magnets' are untested."}, "notes": ["The slab was started in the crystal's magnetic order, and no other was tried at the face.", "The surface stress is rough: in our test on one face of a metal, it went from 0.8 to 1.9 N/m with the mesh and the thickness.", "The moments are sizes, for each element's outermost atoms, however deep those lie. Each is within a sphere whose radius is about 0.4 of its atom's shortest bond, so a change in that bond at the face changes the value by that alone.", "The cut breaks 10.0 Ni–O (2.05 Å) and 6.7 Fe–O (1.88 Å) bonds per nm², for the two new faces together.", "The slab's two sides differ, so its energy and stress are their means, and any pair of numbers is in the order of the terminations.", "In r²SCAN+U (U = 2.4 eV on Ni and 2.5 eV on Fe) the crystal has a gap of 0.44 eV. Here it's relaxed and cut without the U, which our slabs keep only for closed shells, or for magnets with a clear gap. The slab's d or f electrons may still have settled in other orbitals than the crystal's, which isn't checked directly.", "The slab's atoms weren't shaken in DFT, so any distortion that orders the orbitals at the face may have been missed. In our tests with a U on six faces whose ions have a choice of orbitals, shaking lowered two surface energies, by 12 and 23%.", "The slab is bare and stoichiometric. A learned potential (PET-OMat) chose its cut and starting positions, from which r²SCAN relaxed it, with its middle held. A reconstruction may have been missed, and no other thickness was tried.", "The remaining notes are on the crystal's structure and ground state.", "Without a U, r²SCAN can turn an insulating oxide or halide with moments into a metal.", "r²SCAN can give a metal moments that are too large, or that the real one lacks, and can choose the wrong order."], "caution": "Some of these results are doubtful; see the notes after them.", "values": {"mean_surface_energy_J_per_m2": 1.57, "work_function_eV": [3.0, 4.51], "mean_tensile_surface_stress_averaged_over_directions_N_per_m": -1.9, "outer_atoms_move_out_from_slab_middle_A": [{"Ni": -0.15}, {"Fe": -0.32}], "moment_within_spheres_of_topmost_atoms_μB": [{"Ni": 1.31, "Fe": 3.08}, {"Ni": 1.55, "Fe": 3.28}], "their_moment_within_spheres_in_the_crystal_μB": [{"Ni": 1.57, "Fe": 3.55}, {"Ni": 1.57, "Fe": 3.55}]}, "structure": {"cell": {"a": 5.878, "c": 14.498}, "sites": [["Ni", "3a", 0, 0, 0], ["Fe", "6c", 0, 0, 0.3756], ["Fe", "9d", 0.5, 0, 0.5], ["O", "6c", 0, 0, 0.2462], ["O", "18h", 0.1599, 0.8401, 0.0864]], "relaxed_in": "r²SCAN", "starting_structure": "a calculated one from the Materials Project", "slab": {"atoms": 42, "thickness_A": 14.5, "surface_cell": {"a": 5.88, "b": 5.88, "gamma": 120.0}}}, "ground_state": {"method": "r²SCAN", "program": "dft", "energy_above_hull_meV_per_atom": 0, "magnetic_order": "ferrimagnetic"}, "notes_on_the_results": {"notes": ["Those differ slightly, which adds to the error of any difference between the runs, and can by itself fail a check.", "Another cut of this face gives 1.49 J/m².", "The remaining notes are on the crystal's structure and ground state.", "The ground state's Fermi level lies about 0.3 eV above a gap of about 0.7 eV, with 1 electron between them for every 14 atoms."]}, "run_times": {"this_property": ["The learned potential PET-OMat, first guess at the structure, which DFT may not use (14 atoms): 10 s on 4 vCPUs (AMD EPYC).", "The learned potential PET-OMat, screening and relaxations of candidate slabs, 4 runs: from 2.0 min (at most 96 atoms, 1 face) to 4.5 min (at most 96 atoms, 12 faces) on 16 vCPUs, summing to 12 min.", "r²SCAN relaxation in a fixed cell, 5 runs (spin-polarised, cell with vacuum): from 2.5 min (42 atoms, 49 k-points, 6 steps) to 24 min (84 atoms, 25 k-points, 17 steps) on 16 vCPUs (AMD EPYC), summing to 40 min.", "r²SCAN single point, 11 runs (spin-polarised): from 81 s (14 atoms, 1,400 k-points) to 9.2 min (28 atoms, 784 k-points) on 16 vCPUs (AMD EPYC), summing to 57 min.", "r²SCAN relaxation in a fixed cell (42 atoms, 49 k-points, spin-polarised, cell with vacuum, 6 steps): 10 min on 16 vCPUs (AMD EPYC).", "r²SCAN single point (42 atoms, 100 k-points, spin-polarised, cell with vacuum): 3.8 min on 16 vCPUs (AMD EPYC).", "Together these used 33 vCPU-hours.", "These runs were for 6 cuts of its faces together."]}}